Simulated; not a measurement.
{"formula": "La(SeO4)F", "space_group": "C2/m", "property": "relaxed structure and formation energy", "method": {"name": "r²SCAN", "program": "dft", "known_error": "On oxides and halides in our tests, it missed measured formation enthalpies by 0.07 eV per atom and volumes by 1% on average. Its competing phases and elements may have used any of our builds. Put on one zero, their energies agreed within 0.13 meV per atom in nine of ten, but about one magnetic run in fifty ended in another state."}, "notes": ["A learned potential took the relaxation's first steps, and DFT finished it. No distortion of lower symmetry was looked for, except any that an order of spins or orbitals brings, so the crystal may be unstable against one.", "The hull is built from a list of measured and predicted phases of these elements, in the same method. Most of those were relaxed by a learned potential and then loosely by DFT, which in a few left the potential's cell as it was.", "A label such as O1 counts that element's sites, in the structure's order.", "The formation energy is relative to double hcp La, trigonal Se, O₂ molecules and F₂ molecules.", "Our list of phases has no other structure of this formula, so none was compared.", "The gap in r²SCAN is typically 20 to 30% too narrow, by our tests."], "structure": {"cell": {"a": 9.522, "b": 7.518, "c": 6.933, "beta": 105.54}, "sites": [["La", "4i", 0.2081, 0, 0.1304], ["Se", "4i", 0.3503, 0, 0.726], ["O", "4i", 0.2475, 0, 0.4979], ["O", "4i", 0.4774, 0, 0.2639], ["O", "8j", 0.1898, 0.3291, 0.1462], ["F", "4i", 0.0257, 0, 0.827]], "relaxed_in": "r²SCAN", "before_relaxation": {"source": "a calculated one from the Alexandria database", "space_group": "C2/m", "cell": {"a": 9.613, "b": 7.567, "c": 7.008, "beta": 105.81}, "sites": [["La", "4i", 0.2074, 0, 0.1287], ["Se", "4i", 0.3503, 0, 0.7257], ["O", "4i", 0.2489, 0, 0.4942], ["O", "4i", 0.4756, 0, 0.2605], ["O", "8j", 0.1922, 0.3279, 0.1466], ["F", "4i", 0.0237, 0, 0.8282]]}}, "values": {"formation_energy_eV_per_atom": -2.251, "energy_above_hull_meV_per_atom": 17, "cohesive_energy_eV_per_atom": 4.92, "band_gap_eV": 5.03, "gap_is_direct": true, "least_direct_gap_eV": 5.03, "density_g_per_cm3": 4.18, "volume_Å3_per_atom": 17.07, "magnetic_order": "none", "dimensions_of_bonding": 3, "is_polar": false, "nearest_neighbours_Å": {"Se–O": 1.62, "La–F": 2.32}, "neighbours": {"La": "2 F at 2.32 and 2.34 Å and 6 O (1 at 2.47, 3 at 2.48 and 2 at 2.70 Å)", "Se": "4 O (2 at 1.62 and 2 at 1.66 Å) [SeO₄ tetrahedron, angles 101 to 112°]", "O1": "1 Se at 1.62 Å and 1 La at 2.47 Å", "O2": "1 Se at 1.62 Å and 1 La at 2.48 Å", "O3": "1 Se at 1.66 Å and 2 La at 2.48 and 2.70 Å", "F": "2 La at 2.32 and 2.34 Å (113° apart)"}, "shortest_distances_of_other_pairs_Å": {"La–La": 3.89}, "lowest_mixture_of_other_formulas": [{"formula": "La2(SeO4)3", "space_group": "C2/c", "share_of_atoms": 0.809, "formation_energy_eV_per_atom": -1.741, "structure_is_by_analogy": true}, {"formula": "LaF3", "space_group": "P-3c1", "share_of_atoms": 0.191, "formation_energy_eV_per_atom": -4.508, "structure_is_from": "the Materials Project"}], "energy_above_that_mixture_meV_per_atom": 17}, "notes_on_the_results": {"notes": ["Through its 6 O and 2 F, La shares edges with 3 La and 1 Se, and corners with 4 Se. Through its 4 O, Se shares an edge with 1 La, and corners with 4 La.", "No moments survive from a start with parallel spins.", "The band gap is direct, at Γ."]}, "run_times": {"relaxation_and_ground_state": ["The learned potential PET-MAD, first guess at the structure, which DFT may not use (14 atoms): 16 s on 4 vCPUs (AMD EPYC).", "r²SCAN single point (14 atoms, 45 k-points, spin-polarised): 19 s on 4 vCPUs (AMD EPYC).", "r²SCAN single point (14 atoms, 180 k-points): 9 s on 16 vCPUs (AMD EPYC).", "r²SCAN relaxation (14 atoms, 45 k-points, 5 steps): 10 s on 16 vCPUs (AMD EPYC).", "r²SCAN single point with band energies (14 atoms, 45 k-points, bands at 106 k-points): 12 s on 16 vCPUs (AMD EPYC).", "r²SCAN single point with band energies (14 atoms, 45 k-points, bands at 5 k-points): 13 s on 4 vCPUs (AMD EPYC).", "Together these used 11 vCPU-minutes."]}}